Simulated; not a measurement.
{"formula": "BaSe", "space_group": "Fm-3m", "property": "the volume at which its energy is least, and the bulk modulus", "method": {"name": "AFQMC on the volume, starting from the crystal as relaxed in r²SCAN+rVV10", "program": "Our DFT code; VASP 6.6.1", "by_quantity": ["bulk modulus: AFQMC, under hydrostatic pressure; in a supercell of 8 atoms, carried to the infinite crystal by the RPA", "volume: AFQMC; in a supercell of 8 atoms, carried to the infinite crystal by the RPA"], "in_general": "Auxiliary-field quantum Monte Carlo (AFQMC), without a constraint, in a supercell of up to 168 electrons, carried to the infinite crystal by Hartree–Fock and the random-phase approximation (RPA). It takes three volumes, without vibrations. For twelve simple crystals its volumes lay 0.9% above the measurements in Goldzak et al. (2022) on average, and r²SCAN's 1.2%. Its bulk moduli missed by 2% (at most 8%), and r²SCAN's by 3%. Our DFT code does the random walk, with harder atomic datasets than a ground state's, at their own cutoff. VASP gives Hartree–Fock and the RPA. Our own scripts choose the supercells, extrapolate in the basis and the k-mesh, and add the parts.", "caveats": ["Our DFT code calculated the energy by auxiliary-field quantum Monte Carlo (AFQMC) at 32.64, 36.07 and 39.87 Å³ per atom, in a supercell of 8 atoms at one k-point, with a basis made from PBEsol's orbitals. VASP carried it to the infinite crystal by the random-phase approximation (RPA) on Hartree–Fock orbitals.", "The errors are judged from the walk's noise, and from our tests on other crystals against measurements and in larger supercells."]}, "notes": ["Our DFT code calculated the energy by auxiliary-field quantum Monte Carlo (AFQMC) at 32.64, 36.07 and 39.87 Å³ per atom, in a supercell of 8 atoms at one k-point, with a basis made from PBEsol's orbitals. VASP carried it to the infinite crystal by the random-phase approximation (RPA) on Hartree–Fock orbitals.", "The errors are judged from the walk's noise, and from our tests on other crystals against measurements and in larger supercells. The curve's shape is r²SCAN+rVV10's: the volume takes only its slope from AFQMC, and the bulk modulus its curvature too."], "structure": {"cell": {"a": 6.608}, "sites": [["Ba", "4a", 0, 0, 0], ["Se", "4b", 0.5, 0.5, 0.5]], "relaxed_in": "r²SCAN+rVV10", "starting_structure": "a measured one from the Crystallography Open Database"}, "values": {"volume_by_AFQMC_in_Å³_per_atom": 35.91, "correction_by_AFQMC_to_the_volume_in_%": -0.4, "bulk_modulus_by_AFQMC_in_GPa": 41}, "notes_on_the_results": {"notes": ["Volume by AFQMC: 35.91 ± 0.38 Å³ per atom, with the atoms at rest, which is 0.4% smaller than r²SCAN+rVV10's 36.07. That makes a = 6.598 ± 0.024 Å. The difference is no more than the error, so it doesn't settle which volume is the larger.", "Bulk modulus by AFQMC: 41 ± 3 GPa, at that volume. On the same path r²SCAN+rVV10 gives 41 GPa, at its own volume.", "From the smallest volume to the largest, AFQMC's energy changes by 1 meV per atom, and r²SCAN+rVV10's by −8. Of AFQMC's, Hartree–Fock gives −224, the RPA's correlation 207 and the walk 18.", "Found in the same way, and set against r²SCAN+rVV10's, the volume with Hartree–Fock alone is far over 5% larger, and with the RPA on Hartree–Fock orbitals it is about 1% larger."], "on_the_method": {"uncertainty_of_the_calculation": {"bulk modulus": "3.0 GPa", "volume": "0.38 Å³ per atom"}}}, "run_times": {"this_calculation": ["Our DFT code, PBEsol ground state (2 atoms, 4×4×4 k-mesh): 1 s on 4 vCPUs (Intel Xeon).", "Our DFT code, r²SCAN+rVV10 relaxation in a fixed cell, 3 runs (2 atoms, 8×8×8 k-mesh, 1 step): 3 to 13 s each on 4 vCPUs (Intel Xeon), summing to 20 s.", "Our DFT code, free-projection AFQMC energy with its PBEsol orbitals, 3 runs (8 atoms, 1 k-point, 56 correlated electrons, 182 orbitals): from 4.9 min (statistical error of 0.6 meV per atom) to 13 min (statistical error of 0.7 meV per atom) on 32 vCPUs (Intel Xeon), summing to 25 min."]}}